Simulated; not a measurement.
{"formula": "NaAsS2", "space_group": "P2_1/c", "property": "relaxed structure and ground state", "method": {"name": "LDA", "program": "dft", "in_general": "The crystal is relaxed with density functional theory in a plane-wave PAW code, using LDA, the local density approximation, with spin. DFT starts from a learned potential's guess (PET-MAD or PET-OMat) where that lies near the starting structure, and from the starting structure too where the guess goes far. A few collinear magnetic orders are tried wherever a moment survives, and the relaxation keeps the starting symmetry unless such an order lowers it. All this is at 0 K, for perfectly ordered crystals, without zero-point energy, spin–orbit coupling, a Hubbard U or long-range dispersion forces.", "caveats": ["Its PAW files were made for PBE, and in tests two programs' LDA formation energies typically differed by 0.01 eV per atom, and by 0.02 in oxides."]}, "values": {"volume_Å3_per_atom": 21.11, "density_g_per_cm3": 3.19, "formation_energy_eV_per_atom": -0.619, "band_gap_eV": 1.13, "least_direct_gap_eV": 1.28, "magnetic_order": "none"}, "structure": {"cell": {"a": 5.656, "b": 11.028, "c": 5.419, "beta": 92.37}, "sites": [["Na", "4e", 0.0108, 0.124, 0.2702], ["As", "4e", 0.4624, 0.1421, 0.7726], ["S", "4e", 0.0792, 0.1243, 0.7746], ["S", "4e", 0.4781, 0.6522, 0.1549]], "relaxed_in": "LDA", "starting_structure": "a measured one from the Crystallography Open Database", "before_relaxation": {"space_group": "P2_1/c", "cell": {"a": 5.859, "b": 11.291, "c": 5.569, "beta": 92.95}, "sites": [["Na", "4e", 0.0095, 0.1246, 0.2687], ["As", "4e", 0.4606, 0.1416, 0.7779], ["S", "4e", 0.0922, 0.1242, 0.7753], ["S", "4e", 0.4768, 0.6607, 0.1303]]}}, "measured": ["Measured at an unlisted temperature: a = 5.859 Å, b = 11.291 Å, c = 5.569 Å and β = 92.95° (Palazzi and Jaulmes, Acta Crystallographica B 33, 908, 1977; COD 2107325). The relaxed volume is 8.2% smaller. In the measured cell, the relaxed fractional coordinates put every atom within 0.17 Å of its measured place."], "notes_on_the_results": {"notes": ["Relaxed NaAsS₂: space group P2_1/c, 16 atoms in the primitive cell, 21.11 Å³ per atom, 3.19 g/cm³", "Neighbours: Na has 6 S at 2.73 to 2.92 Å [NaS₆ octahedron, angles 76 to 109°]. As has 3 S (1 at 2.18, 1 at 2.32 and 1 at 2.36 Å) [AsS₃ trigonal pyramid]. S1 has 1 As at 2.18 Å and 4 Na at 2.73 to 2.80 Å. S2 has 2 As at 2.32 and 2.36 Å (101° apart) and 2 Na at 2.83 and 2.92 Å. The shortest Na–Na distance is 3.71 Å.", "DFT ends in this structure both from the starting structure and from a learned potential's guess.", "Formation energy: −0.619 eV per atom, from bcc Na (space group Im-3m), grey As (space group R-3m) and orthorhombic S₈ (space group Fddd).", "Magnetism: no moments survive from a start with parallel spins.", "Band gap (LDA): 1.13 eV, indirect, from a point near k = (0.27, 0, −0.27) to the zone-boundary point k = (0.5, 0, 0). The least direct gap is 1.28 eV, at a point near k = (0.32, 0, −0.17). Here k is in the reciprocal axes of the conventional cell."]}, "run_times": {"this_calculation": ["LDA single point, 3 runs (16 atoms): from 13 s to 23 s (both of those: 24 k-points, spin-polarised) on 4 vCPUs (Intel Xeon), summing to 54 s.", "LDA relaxation, 2 runs (16 atoms): 15 s (16 k-points, 6 steps) and 29 s (24 k-points, 9 steps) on 4 vCPUs (Intel Xeon).", "LDA single point with band energies (16 atoms, 24 k-points, bands at 96 k-points): 11 s on 16 vCPUs (Intel Xeon).", "LDA single point with band energies, 2 runs (16 atoms, 24 k-points): 9 s (bands at 10 k-points) and 20 s (bands at 61 k-points) on 4 vCPUs (Intel Xeon).", "Together these used 11 vCPU-minutes."]}}